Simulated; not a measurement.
{"formula": "LiBaGaF6", "space_group": "P312", "property": "spin–orbit splittings at the band edges", "method": {"name": "r²SCAN with spin–orbit coupling", "program": "dft", "known_error": "In our tests on 11 semiconductors with no atom heavier than tellurium, r²SCAN's split-off energies were typically 5% under the measured ones (in Carrier and Wei, arXiv:cond-mat/0403409), while its gaps are usually too narrow, and its spin splittings have had only one test against measurement (Sakano et al., arXiv:1205.3005)."}, "notes": ["The bands, and so the gap, were made self-consistent with spin–orbit coupling, with no atom moved.", "Coordinates of k are in the reciprocal axes of the conventional cell.", "The remaining notes are on the crystal's structure and ground state.", "The gap of a halide in r²SCAN is typically 25 to 35% too narrow, by our tests."], "values": {"r²SCAN_gap_without_the_coupling_eV": 7.28, "r²SCAN_gap_with_the_coupling_eV": 7.26, "valence_top_at": "near k = (0.25, −0.13, 0.08)", "conduction_bottom_at": "Γ", "valence_spin_splitting_meV": 30, "conduction_spin_splitting_meV": 0, "conduction_spin_splitting_coefficient_α_eV_Å": "under 0.05"}, "structure": {"cell": {"a": 5.213, "c": 5.545}, "sites": [["Li", "1a", 0, 0, 0], ["Ba", "1d", "1/3", "2/3", 0.5], ["Ga", "1e", "2/3", "1/3", 0], ["F", "6l", 0.3516, 0.0578, 0.8028]], "relaxed_in": "r²SCAN", "starting_structure": "a calculated one from the Alexandria database"}, "ground_state": {"method": "r²SCAN", "program": "dft", "energy_above_hull_meV_per_atom": 14, "magnetic_order": "none"}, "notes_on_the_results": {"notes": ["Without the coupling, neither edge is a threefold level that lies clear of the other bands, so no split-off energy is given.", "Spins at the valence edge: the band's two branches lie 30 meV apart. The edge is a valley away from the k-points at which time reversal makes them meet, so it has no linear coefficient.", "Spins at the conduction edge: the band's two branches lie within 1 meV of each other. Near Γ they have no splitting that is linear in k, or one with a coefficient under 0.05 eV Å."]}, "run_times": {"this_property": ["r²SCAN+SOC single point with band energies (9 atoms, 81 k-points, with a search for the band edges over many further k-points): 12 s on 16 vCPUs (AMD EPYC)."]}}